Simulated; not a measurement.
{"formula": "KIn2UCl8", "space_group": "P2/m", "property": "magnetic ground state among collinear orders", "method": {"name": "r²SCAN+rVV10", "program": "dft", "known_error": "On compounds of Ce, Yb and the actinides in our tests, it told rightly whether a magnet has a net moment or is an antiferromagnet in 29 of 41, and gave moments to 30 of 43 that have no magnetic order. Its competing phases and elements may have used any of our builds. Put on one zero, their energies agreed within 0.13 meV per atom in nine of ten, but about one magnetic run in fifty ended in another state."}, "notes": ["The moments are spins alone, and a site's is that within a sphere whose radius is about 0.4 of its atom's shortest bond.", "A label such as Cl2 counts that element's sites, in the structure's order.", "The values with spin–orbit coupling rest on a further run, with no atom moved and the spins started along c. All the others leave it out. A small change in an actinide's spin doesn't show that the coupling matters little.", "A partly filled 5f shell has several states in r²SCAN, and a calculation can end in one that is up to 0.1 eV per atom above the lowest, with another gap and another ranking of the magnetic orders. In our tests against measurement, r²SCAN bound uranium's fluorides and chlorides too strongly, by 0.06 to 0.24 eV per atom, and most at its highest valences.", "The moments on uranium are the spins alone, without the orbital moment, which opposes the spin and is usually as large or larger. The real moments on uranium, and their order, may be quite different, or they may vanish.", "r²SCAN puts the filled 5f levels of uranium too high and the empty ones too low, so the real gap may be much wider than r²SCAN's, as it was by 1.5 to 2 eV in our tests of three dioxides."], "caution": "Some of these results are doubtful; see the notes after them.", "structure": {"cell": {"a": 5.878, "b": 9.105, "c": 7.47, "beta": 105.89}, "sites": [["K", "1a", 0, 0, 0], ["In", "2l", 0.5, 0.229, 0.5], ["U", "1b", 0, 0.5, 0], ["Cl", "2m", 0.5127, 0, 0.2563], ["Cl", "2n", 0.4208, 0.5, 0.1963], ["Cl", "4o", 0.0569, 0.2967, 0.7779]], "relaxed_in": "r²SCAN+rVV10", "starting_structure": "a calculated one from the Alexandria database"}, "values": {"magnetic_order": "ferromagnetic", "kind_of_order_is_decided_in_this_method": false, "net_moment_μB_per_formula_unit": 1.0, "magnetisation_T": 0.03, "site_moments_μB": {"U": 1.17, "Cl2": -0.05, "Cl3": -0.03}, "with_spin_orbit": {"sizes_of_spin_moments_μB": {"U": 1.06}, "net_spin_moment_μB_per_formula_unit": 0.93}, "without_it_on_the_same_k_points": {"sizes_of_spin_moments_μB": {"U": 1.17}, "net_spin_moment_μB_per_formula_unit": 1.0}, "list_of_orders": [{"order": "spins opposed in all of the U–U pairs at 5.88 Å, none at 7.47 Å and all at 9.11 Å", "energy_meV_per_magnetic_atom": -2.2}, {"order": "spins opposed in all of the U–U pairs at 5.88 Å, none at 7.47 Å and none at 9.11 Å", "energy_meV_per_magnetic_atom": -2.1}, {"order": "spins opposed in none of the U–U pairs at 5.88 Å, all at 7.47 Å and all at 9.11 Å", "energy_meV_per_magnetic_atom": -2.0}, {"order": "spins opposed in none of the U–U pairs at 5.88 Å, all at 7.47 Å and none at 9.11 Å", "energy_meV_per_magnetic_atom": -1.9}, {"order": "parallel spins", "energy_meV_per_magnetic_atom": 0}]}, "ground_state": {"method": "r²SCAN+rVV10", "program": "dft", "energy_above_hull_meV_per_atom": 151}, "notes_on_the_results": {"notes": ["By their coarse meshes of k-points, the list's energies can be several meV off.", "The crystal's relaxation moved far from the starting structure.", "The crystal's strongest bonds, judged by their lengths, formed layers before its relaxation, and now form a three-dimensional network.", "The magnetic order is undecided, since the lowest states are too close to rank with confidence. The values are for one of them.", "This is the lowest state found from 13 collinear starts. The list's distances and energies, per U, are from rougher runs with fewer k-points, on the structure relaxed from parallel spins. With the two compared states relaxed and with the full k-points, the lowest of them no longer lies lower. The list leaves out further states, from −0.2 up."]}}